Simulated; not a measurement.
{"fragment": "CHC", "formula": "C2H", "face": "Ni(111)", "about": "Part of a network of reactions for the thermal atomic layer deposition of Ni on itself. The slab was cut from the crystal at rev-vdW-DF2's lattice (a = 3.497 Å), and is 6.1 Å thick, with its lowest 50% of atoms held. It's a magnet in rev-vdW-DF2, with up to 0.7 μB on an atom, and the learned potentials that proposed its structures take no spin. In rev-vdW-DF2's tests of this slab with Cl, CO and an adatom, a finer k-mesh than the energies' moved an energy of adsorption by up to 0.01 eV (0.8%), a wider cell (where the site was the same) by 0.007 eV (0.4%), and more held layers by 0.01 eV (0.6%), where the percentages are of those energies' mean size. r²SCAN+rVV10 makes the clean slab a stronger magnet than rev-vdW-DF2 does (0.81 μB an atom against 0.65), and can stand apart on it: counted from CH₄ and H₂, it puts a C atom 0.48 eV higher, against at most 0.13 on the pure metals without spin.", "method": "Plane-wave PAW DFT. rev-vdW-DF2 made the structures and vibrations, from starts that learned potentials proposed, and r²SCAN+rVV10, optB88-vdW and RPBE are single points on those structures. optB88-vdW is close kin to rev-vdW-DF2, so their agreement shows little, and RPBE has no dispersion, so it binds large fragments too weakly. A star marks what is adsorbed. Each fragment is alone in its cell on a clean face, where a film that grows is crowded and rough. Energies are electronic, with no zero-point energy unless they say so. The slab is Ni64, with its lowest 32 atoms held, in a cell of 0.85 nm² by 22.5 Å, with a dipole correction. Its k-mesh is 2×2 shifted for structures and 3×3 shifted for energies, which are extrapolated from a Gaussian smearing of 0.2 eV. Each energy had a search for lower electronic states. rev-vdW-DF2's also tested for a magnet, and the other methods have spin only where it found one. Free molecules and solids were relaxed in rev-vdW-DF2 too, in cells and meshes of their own, and each method has one cutoff for them and the slab. Atoms count as bonded within 1.22 times the sum of their covalent radii plus 0.1 Å, and hollows of different stacking aren't told apart. Wavenumbers are with the slab held still, so by the reduced mass the stretch of a bond to one of its atoms is too low, by up to about half where that atom is much the lighter.", "search": "The learned potential PET-MAD relaxed 40 starts, which were made by docking it at random sites. It then tried 16 changes to the lowest. Another learned potential relaxed 96 more starts. DFT relaxed 2 of the proposed structures.", "known_errors": ["Against 9 binding energies of H, O and small molecules on Ru, Rh and Ir, derived from measurements, the mean absolute error was 0.33 eV (29% of the mean size) in rev-vdW-DF2, 0.49 (43%) in r²SCAN+rVV10, 0.33 (29%) in optB88-vdW and 0.29 (25%) in RPBE. In rev-vdW-DF2, all of them were too strong. RPBE's error is mostly that of NH₃ and two alkanes, which it binds too weakly or not at all. In rev-vdW-DF2, 7 differences between them of over 0.2 eV (0.61 on average) were 25% off, and 100% had the right sign. So rev-vdW-DF2 missed our pass mark (0.2 eV and 25%, with differences under 50% off and 85% right in sign). Trends between faces are barely tested. No measured case had a halogen, a precursor or a large ligand, or was on Mo or a compound.", "A random 75 early fragments were searched again, about three times as hard and from another seed. In rev-vdW-DF2 that found a state over 0.1 eV lower (3% of a mean formation energy) in 6 of them, by at most 0.8 eV. The larger ones among them had had about 50 to 65 starts on PET-MAD, where later ones have 112."], "formation_energy_eV": {"reaction": "2 CH4(g) → CHC* + 3.5 H2(g)", "rev-vdW-DF2": 2.53, "r²SCAN+rVV10": 2.81, "optB88-vdW": 2.61, "RPBE": 3.31, "range": "0.78 eV, 28% of their mean size (0.28 eV without RPBE)", "signs": "agree"}, "in_rev-vdW-DF2": {"bonded": "C to 3 Ni (×2)", "bonds_to_the_slab_Å": {"C1–Ni(s)": [1.81, 1.92, 1.93], "C2–Ni(s)": [2.04, 2.06, 2.06]}, "own_bonds_Å": {"C1–C2": 1.36, "C2–H3": 1.1}, "bader_charge_e": -0.67, "bader_charges_e": {"C1": -0.45, "C2": -0.34, "H3": 0.11}, "work_function_eV": {"clean": 5.33, "with_it": 5.1}, "d_band_centre_of_the_bonded_atoms_when_clean_eV": -1.46, "moment_of_the_cell_μB": {"clean": 41.45, "with_it": 40.16}, "largest_move_of_a_slab_atom_Å": 0.12, "wavenumbers_cm-1": "235 313 390 420 479 709 870 1343 3028", "structure_Å": "C1 0.00 0.00 1.19; C2 -1.15 -0.66 1.49; H3 -1.60 -0.92 2.46; Ni(s) 0.02 -1.54 0.03; Ni(s) -1.32 0.79 0.03; Ni(s) 1.26 0.73 0.12; Ni(s) -2.45 -1.41 0.11"}, "run_times": ["a search for a fragment's poses with the learned potential PET-MAD (67 atoms): 88 s on 16 vCPUs (Intel Xeon).", "relaxations with a learned potential, and not DFT (67 atoms): 6 s on one shared H100.", "rev-vdW-DF2 relaxation of a slab, 3 runs (64 to 67 atoms): 78 to 127 s each on 16 vCPUs (AMD EPYC).", "rev-vdW-DF2 single point on a slab, with a search for lower electronic states, 3 runs (64 to 67 atoms): 145 to 179 s each on 16 vCPUs (AMD EPYC, Intel Xeon).", "r²SCAN+rVV10 single point on a slab, with a search for lower electronic states, 2 runs (64 to 67 atoms): 450 to 550 s each on 16 vCPUs (AMD EPYC, Intel Xeon).", "optB88-vdW single point on a slab, with a search for lower electronic states, 2 runs (64 to 67 atoms): 152 to 158 s each on 16 vCPUs (AMD EPYC).", "RPBE single point on a slab, with a search for lower electronic states, 2 runs (64 to 67 atoms): 181 to 316 s each on 16 vCPUs (Intel Xeon).", "rev-vdW-DF2 force constants of an adsorbate by finite differences in the DFT code (67 atoms): 435 s on 16 vCPUs (AMD EPYC)."]}